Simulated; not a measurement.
{"formula": "Nb2Cr4Al3C3", "space_group": "C2/c", "property": "plasma frequency and Fermi velocity", "method": {"name": "r²SCAN", "program": "The DFT code and BoltzTraP2 26.3.1", "known_error": "In our tests on 28 metals, its plasma frequencies missed the measured ones by 13% in the median and were mostly too high, most of all in the magnets Fe and FeSn, at 1.7 and 2.6 times the measured."}, "notes": ["BoltzTraP2 interpolated the bands from 523 irreducible k-points. The sums over the Fermi surface are at 300 K, without spin–orbit coupling. The plasma frequency is Drude's, unscreened. All electrons are taken to have one mean free path λ, which isn't calculated. Correlations that make electrons heavier are left out.", "These are the figures of the magnetic order that is given, and can change much with that order.", "The remaining notes are on the crystal's structure and ground state.", "r²SCAN puts the magnetic metals Cr, Fe and Co too low in energy beside many of their compounds, so one that has been made can seem unstable, most of all where that element is among its competing phases.", "r²SCAN can give a metal moments that are too large, or that the real one lacks, and can choose the wrong order."], "structure": {"cell": {"a": 8.861, "b": 5.122, "c": 13.051, "beta": 103.24}, "sites": [["Nb", "8f", 0.0448, 0.0825, 0.8882], ["Cr", "8f", 0.1085, 0.4125, 0.0774], ["Cr", "8f", 0.2264, 0.4177, 0.4225], ["Al", "4e", 0, 0.4372, 0.25], ["Al", "8f", 0.2391, 0.1548, 0.2499], ["C", "4c", 0.25, 0.25, 0], ["C", "8f", 0.0832, 0.2493, 0.5]], "relaxed_in": "r²SCAN", "starting_structure": "a calculated one from the Open Quantum Materials Database"}, "values": {"plasma_frequency_eV": 1.68, "rms_fermi_velocity_1e5_m_per_s": 2.16, "resistivity_times_mean_free_path_1e-16_ohm_m2": 41.4, "lowest_plasma_frequency_eV": 1.03, "highest_plasma_frequency_eV": 2.09, "resistivity_times_mean_free_path_along_best_axis_1e-16_ohm_m2": 28.4, "resistivity_times_mean_free_path_along_worst_axis_1e-16_ohm_m2": 98.2}, "ground_state": {"method": "r²SCAN", "program": "dft", "energy_above_hull_meV_per_atom": 17, "magnetic_order": "antiferromagnetic"}, "notes_on_the_results": {"notes": ["The plasma frequency is 2.09 eV along a, 1.74 along b and 1.03 normal to the ab plane, with a root mean square of 1.68. On their own k-mesh, these sums have 0.28 states per eV and atom at the Fermi level.", "The resistivity times λ is 28.4 × 10⁻¹⁶ Ω m² along a, 37.0 along b and 98.2 normal to the ab plane, with a harmonic mean of 41.4."]}, "run_times": {"this_property": ["r²SCAN single point with band energies, 6 runs (24 atoms, 300 k-points, spin-polarised): from 90 s (bands at 86 k-points) to 3.2 min (bands at 320 k-points) on 16 vCPUs (AMD EPYC), summing to 14 min.", "BoltzTraP2, band interpolation and Boltzmann transport, 3 runs (24 atoms, 20 bands): from 6 s (86 irreducible k-points) to 8 s (523 irreducible k-points) on 4 vCPUs (AMD EPYC), summing to 21 s.", "Together these used 3.8 vCPU-hours."]}}